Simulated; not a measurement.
{"formula": "Bi7ScTi6O24", "space_group": "P1", "property": "relaxed structure and formation energy", "method": {"name": "r²SCAN", "program": "dft", "known_error": "On oxides and halides in our tests, it missed measured formation enthalpies by 0.07 eV per atom and volumes by 1% on average. Its competing phases and elements may have used any of our builds. Put on one zero, their energies agreed within 0.13 meV per atom in nine of ten, but about one magnetic run in fifty ended in another state."}, "notes": ["A learned potential took the relaxation's first steps, and DFT finished it. No distortion of lower symmetry was looked for, except any that an order of spins or orbitals brings, so the crystal may be unstable against one.", "The values with spin–orbit coupling rest on a further run, with no atom moved. All the others leave it out. In our tests on four compounds of Pb, formation energies lay 0.12 eV per atom below measured enthalpies on average without the coupling, and 0.03 below with it.", "The hull is built from a list of measured and predicted phases of these elements, in the same method. Most of those were relaxed by a learned potential and then loosely by DFT, which in a few left the potential's cell as it was.", "In our tests the cohesive energies of 22 transition metals missed by 0.4 eV per atom on average, and a compound carries its elements' errors in proportion.", "Without spin–orbit coupling, which lowers free atoms of Tl, Pb, Bi and Po, the cohesive energy is too high.", "A label such as Bi1 counts that element's sites, in the structure's order.", "Our list of phases has no other structure of this formula, so none was compared."], "values": {"formation_energy_eV_per_atom": -2.448, "energy_above_hull_meV_per_atom": 7, "cohesive_energy_eV_per_atom": 5.51, "band_gap_eV": 2.55, "gap_is_direct": false, "least_direct_gap_eV": 2.71, "density_g_per_cm3": 7.5, "volume_Å3_per_atom": 12.7, "magnetic_order": "none", "formation_energy_with_spin_orbit_eV_per_atom": -2.358, "band_gap_with_spin_orbit_eV": 2.48, "least_direct_gap_with_spin_orbit_eV": 2.64, "dimensions_of_bonding": 3, "is_polar": true, "nearest_neighbours_Å": {"Ti–O": 1.72, "Sc–O": 2.11, "Bi–O": 2.2}, "neighbours": {"Bi1": "8 O at 2.34 to 2.63 Å [1 more O at 3.12 Å]", "Bi2 and Bi6": "7 O at 2.26 to 2.82 Å [more O from 3.23 Å]", "Bi3 and Bi7": "7 O (6 at 2.21 to 2.53 and 1 at 2.88 to 2.93 Å) [2 more O at 3.30 to 3.34 Å]", "Bi4 and Bi5": "6 O (4 at 2.20 to 2.37 and 2 at 2.66 to 2.80 Å) [2 more O at 3.09 to 3.17 Å]", "Sc": "8 O (7 at 2.11 to 2.39 and 1 at 2.73 Å)", "Ti1 and Ti6": "6 O (1 at 1.72, 4 at 1.94 to 2.03 and 1 at 2.76 to 2.78 Å) [TiO₅ square pyramid]", "Ti2, Ti3 and Ti5": "6 O at 1.80 to 2.26 Å [TiO₆ octahedron, uneven bonds, angles 76 to 104°]", "Ti4": "6 O at 1.86 to 2.12 Å [TiO₆ octahedron, uneven bonds, angles 79 to 102°]", "O1 and O12": "1 Ti at 1.72 Å and 2 Bi at 2.66 to 2.80 Å", "O2, O15, O16 and O21": "2 Ti (1 at 1.86 to 1.98 and 1 at 2.12 to 2.26 Å), 1 Sc at 2.15 to 2.34 Å and 1 Bi at 2.39 to 2.53 Å", "O3, O17 and O20": "2 Ti at 1.88 to 2.03 Å (144 to 154° apart) and 2 Bi (1 at 2.27 to 2.40 and 1 at 2.78 to 2.88 Å)", "O4, O5 and O7": "2 Ti at 1.87 to 2.03 Å (139 to 145° apart) and 2 Bi at 2.37 to 2.63 Å", "O6, O8, O18 and O19": "4 Bi at 2.20 to 2.53 Å", "O9": "2 Ti at 1.80 and 2.09 Å (145° apart), 1 Bi at 2.48 Å and 1 Sc at 2.73 Å", "O10": "2 Ti at 1.83 and 2.02 Å (150° apart), 1 Sc at 2.39 Å and 1 Bi at 2.93 Å", "O11 and O22": "2 Ti at 1.94 to 2.18 Å, 1 Sc at 2.11 to 2.24 Å and 1 Bi at 2.34 to 2.35 Å", "O13 and O24": "1 Ti at 1.80 to 1.81 Å and 2 Bi at 2.40 to 2.46 Å", "O14 and O23": "2 Ti (1 at 1.95 to 1.97 and 1 at 2.76 to 2.78 Å) and 2 Bi at 2.26 to 2.33 Å"}, "shortest_distances_of_other_pairs_Å": {"Sc–Ti": 3.13, "Bi–Ti": 3.2, "Bi–Bi": 3.62, "Bi–Sc": 3.64, "Ti–Ti": 3.65}, "lowest_mixture_of_other_formulas": [{"formula": "Bi4Ti3O12", "space_group": "Aea2", "share_of_atoms": 0.85, "formation_energy_eV_per_atom": -2.29, "structure_is_from": "the Materials Project"}, {"formula": "Sc2TiO5", "space_group": "Cmc2_1", "share_of_atoms": 0.105, "formation_energy_eV_per_atom": -3.663, "structure_is_from": "the Materials Project"}, {"formula": "Bi2Ti4O11", "space_group": "C2/c", "share_of_atoms": 0.045, "formation_energy_eV_per_atom": -2.752, "structure_is_from": "the Materials Project"}], "energy_above_that_mixture_meV_per_atom": 7}, "structure": {"cell": {"a": 5.334, "b": 5.403, "c": 16.968, "alpha": 80.85, "beta": 89.9, "gamma": 89.29}, "sites": [["Bi", "1a", 0, 0, 0], ["Bi", "1a", 0.0039, 0.1634, 0.7325], ["Bi", "1a", 0.0018, 0.8973, 0.2795], ["Bi", "1a", 0.0364, 0.3031, 0.4338], ["Bi", "1a", 0.5085, 0.8018, 0.4335], ["Bi", "1a", 0.5336, 0.6668, 0.734], ["Bi", "1a", 0.5436, 0.3976, 0.2788], ["Sc", "1a", 0.5339, 0.5139, -0.0001], ["Ti", "1a", 0.0268, 0.6843, 0.6059], ["Ti", "1a", 0.0326, 0.5289, 0.88], ["Ti", "1a", 0.0332, 0.4036, 0.1186], ["Ti", "1a", 0.5028, 0.0312, 0.881], ["Ti", "1a", 0.5068, 0.9033, 0.1177], ["Ti", "1a", 0.513, 0.1854, 0.6055], ["O", "1a", 0.0519, 0.7361, 0.5033], ["O", "1a", 0.1441, 0.4228, 0.9917], ["O", "1a", 0.1951, 0.0685, 0.1219], ["O", "1a", 0.1961, 0.2005, 0.8628], ["O", "1a", 0.2625, 0.9171, 0.6417], ["O", "1a", 0.2641, 0.0792, 0.361], ["O", "1a", 0.2765, 0.4159, 0.6436], ["O", "1a", 0.2777, 0.5795, 0.362], ["O", "1a", 0.3115, 0.7134, 0.8593], ["O", "1a", 0.3264, 0.5746, 0.1208], ["O", "1a", 0.4269, 0.895, 0.9923], ["O", "1a", 0.4851, 0.2374, 0.5029], ["O", "1a", 0.5912, 0.8426, 0.222], ["O", "1a", 0.5931, 0.0519, 0.7685], ["O", "1a", 0.6963, 0.2831, 0.9119], ["O", "1a", 0.7058, 0.1949, 0.0782], ["O", "1a", 0.7503, 0.892, 0.6322], ["O", "1a", 0.7642, 0.0773, 0.3612], ["O", "1a", 0.7765, 0.5779, 0.3605], ["O", "1a", 0.7882, 0.3917, 0.6301], ["O", "1a", 0.7912, 0.7577, 0.907], ["O", "1a", 0.7968, 0.6724, 0.0816], ["O", "1a", 0.941, 0.5456, 0.767], ["O", "1a", 0.9497, 0.34, 0.2235]], "relaxed_in": "r²SCAN", "before_relaxation": {"source": "a guess, made by putting other elements into another crystal's structure, and relaxing or resizing it with learned potentials", "space_group": "P1", "cell": {"a": 5.336, "b": 5.416, "c": 16.918, "alpha": 80.87, "beta": 89.88, "gamma": 89.3}, "sites": [["Bi", "1a", 0, 0, 0], ["Bi", "1a", 0.0014, 0.152, 0.7334], ["Bi", "1a", 0.0023, 0.8971, 0.2798], ["Bi", "1a", 0.0344, 0.3051, 0.4348], ["Bi", "1a", 0.5081, 0.8039, 0.4346], ["Bi", "1a", 0.5314, 0.6558, 0.735], ["Bi", "1a", 0.5417, 0.3971, 0.2792], ["Sc", "1a", 0.5326, 0.5119, 0.0001], ["Ti", "1a", 0.0241, 0.6751, 0.6072], ["Ti", "1a", 0.0292, 0.5257, 0.8794], ["Ti", "1a", 0.0299, 0.4026, 0.1185], ["Ti", "1a", 0.5007, 0.0276, 0.8809], ["Ti", "1a", 0.5046, 0.902, 0.1176], ["Ti", "1a", 0.5113, 0.1764, 0.6067], ["O", "1a", 0.0504, 0.7257, 0.5042], ["O", "1a", 0.1422, 0.4194, 0.9914], ["O", "1a", 0.1927, 0.0656, 0.1219], ["O", "1a", 0.1926, 0.1934, 0.8628], ["O", "1a", 0.2618, 0.9061, 0.6431], ["O", "1a", 0.264, 0.0801, 0.3614], ["O", "1a", 0.2734, 0.4053, 0.6447], ["O", "1a", 0.2755, 0.5801, 0.3625], ["O", "1a", 0.309, 0.7085, 0.8583], ["O", "1a", 0.3232, 0.573, 0.1207], ["O", "1a", 0.4263, 0.8914, 0.992], ["O", "1a", 0.4828, 0.2266, 0.5038], ["O", "1a", 0.5882, 0.8427, 0.222], ["O", "1a", 0.5909, 0.0457, 0.7683], ["O", "1a", 0.6941, 0.2798, 0.9111], ["O", "1a", 0.7044, 0.1923, 0.0783], ["O", "1a", 0.75, 0.8854, 0.6328], ["O", "1a", 0.7643, 0.0758, 0.3619], ["O", "1a", 0.7736, 0.5765, 0.3614], ["O", "1a", 0.7842, 0.3849, 0.6307], ["O", "1a", 0.7889, 0.7525, 0.9063], ["O", "1a", 0.7942, 0.6687, 0.0817], ["O", "1a", 0.9404, 0.5378, 0.7664], ["O", "1a", 0.9495, 0.3381, 0.224]]}}, "notes_on_the_results": {"notes": ["Through its 6 to 8 O, each Bi shares faces with 0 to 2 Ti, edges with 0 to 6 Bi, 0 to 2 Sc and 0 to 4 Ti, and corners with 2 to 3 Bi, 0 to 2 Sc and 2 Ti. Through its 8 O, Sc shares faces with 2 Ti, edges with 2 Bi and 4 Ti, and corners with 4 Bi and 2 Ti. Through its 6 O, each Ti shares faces with 0 to 2 Bi and 0 to 1 Sc, edges with 1 to 3 Bi and 0 to 2 Sc, and corners with 2 to 3 Bi, 0 to 1 Sc and 5 to 6 Ti (Ti–O–Ti 138 to 154°).", "The formation energy is relative to rhombohedral Bi, hcp Sc (ferromagnetic in r²SCAN, unlike the real metal; the moments lower that metal by about 40 meV per Sc atom), ω-Ti (lower in r²SCAN than its usual form) and O₂ molecules.", "The relaxed crystal is itself among the listed phases, one built by analogy with a form of PrBi₇Ti₆O₂₄.", "No moments survive from a start with parallel spins.", "The band gap is indirect, from a point near k = (0.29, −0.45, 0.08) to Γ. The least direct gap lies at Γ. Here k is in the reciprocal axes of the conventional cell.", "Without spin–orbit coupling, a wide gap in r²SCAN of an oxide of Bi is typically within about 10% of the measured edge of absorption."]}, "run_times": {"relaxation_and_ground_state": ["The learned potential PET-MAD, first guess at the structure, which DFT may not use (38 atoms): 22 s on 4 vCPUs (AMD EPYC).", "r²SCAN single point (38 atoms, 24 k-points, spin-polarised): 32 s on 16 vCPUs (AMD EPYC).", "r²SCAN single point (38 atoms, 12 k-points): 28 s on 4 vCPUs (AMD EPYC).", "r²SCAN relaxation, 2 runs (38 atoms): 60 s (84 k-points, 2 steps) and 75 s (24 k-points, 12 steps) on 16 vCPUs.", "r²SCAN single point with band energies, 2 runs (38 atoms, 24 k-points): 28 s (bands at 23 k-points) and 59 s (bands at 75 k-points) on 16 vCPUs (AMD EPYC).", "r²SCAN+SOC single point with band energies (38 atoms, 12 k-points, bands at 15 k-points): 53 s on 16 vCPUs (AMD EPYC).", "Together these used 85 vCPU-minutes."]}}